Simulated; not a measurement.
{"formula": "MgCd7Te8", "space_group": "F-43m", "property": "point defect", "of": {"defect": "Mg on Cd's site", "site": ["Cd", "24g", 0.0007, 0.25, 0.25]}, "method": {"name": "HSE06 supercell at one k-point, with the atoms held where r²SCAN+rVV10 left them after a search in PBEsol, and corrected for its size", "program": "VASP 6.6.1, with our DFT code for the band gap and the permittivities, and pydefect 0.10.1 for the correction", "known_error": "This sort of defect wasn't checked systematically, but donors' levels deeper than 0.1 eV were 0.3 eV from measured ones on average, and anion vacancies' 0.5 eV."}, "notes": ["An electron that might trap itself beside it wasn't sought. Places off the site weren't searched at a charge of 0, and so small an ion may lie lower at one. Only the nearest neighbours are listed, so longer bonds may be left out.", "The remaining notes are on the crystal's structure and ground state.", "The gap in r²SCAN+rVV10 is typically 20 to 30% too narrow, by our tests.", "With spin–orbit coupling a gap in r²SCAN+rVV10 is usually too narrow, so it needn't be nearer the real one than the gap without."], "caution": "The crystal's structure or ground state is in some doubt; see the notes after the results.", "structure": {"cell": {"a": 13.013}, "sites": [["Mg", "4a", 0, 0, 0], ["Cd", "4b", 0.5, 0.5, 0.5], ["Cd", "24g", 0.0007, 0.25, 0.25], ["Te", "16e", 0.1236, 0.1236, 0.1236], ["Te", "16e", 0.625, 0.625, 0.625]], "relaxed_in": "r²SCAN+rVV10", "starting_structure": "an ordered model of a disordered alloy, made by putting other elements into a structure from the Materials Project or the Crystallography Open Database and relaxing it with the learned potential PET-OMat"}, "values": {"host_band_gap_eV": 1.76, "stable_charges": [0], "transition_levels": []}, "ground_state": {"method": "r²SCAN+rVV10", "program": "our DFT code", "energy_above_hull_meV_per_atom": 1, "magnetic_order": "none"}, "notes_on_the_results": {"notes": ["Charges from +2 to −2 were calculated, in a supercell of 64 atoms whose images lie 13.0 Å apart. There, at one mean-value k-point, away from Γ, VASP relaxed 16 defect structures with PBEsol, and then, with r²SCAN+rVV10, the best at each charge that the defect held. A relaxation stops, often at its first step in the second functional, once it is predicted to gain under 4 meV more in the first or 8 meV in the second, and that gain is counted. One that runs out of steps may have up to 50 meV left. The size correction (after Kumagai and Oba) uses a static permittivity of 9.9. Of two sites it is on the one that is lowest at a charge of 0, by 0.01 eV in PBEsol. Its other charges were started only there, and on another site its levels may differ.", "VASP then ran HSE06 on one of the defect's structures and on the perfect cell, with the atoms held. Those are the states that were stable in r²SCAN or might become so, and the hybrid hasn't tested any other charge. The valence-band top is the perfect cell's highest level, moved by r²SCAN's step from its k-point to the true top, and the gap of 1.8 eV is HSE06's by our DFT code. These values leave out spin–orbit coupling, which narrows the ground state's gap by 0.26 eV.", "The defect is neutral at every Fermi level, with no level found in the gap. No positive state was found to be stable in the gap. No negative state was found to be stable in the gap.", "Counting from the valence-band top, the study from r²SCAN+rVV10's energies, in the same gap, has no level in the gap.", "At a charge of 0, it has 4 Te at 2.80 Å, where Cd had 4 Te at 2.82 Å.", "The remaining notes are on the crystal's structure and ground state.", "The ground state's band edges weren't searched for again with spin–orbit coupling, so its gap with that may be too wide."]}, "run_times": {"this_property": ["Our DFT code, r²SCAN single point, 2 runs (16 atoms): 9 s (16 k-points) and 15 s (4×4×4 k-mesh) on 4 vCPUs (AMD EPYC).", "Our DFT code, r²SCAN single point with band energies, 3 runs (16 atoms): from 10 s (16 k-points, bands at 2 k-points) to 31 s (16 k-points, bands at 22 k-points) on 4 vCPUs, summing to 62 s.", "Our DFT code, HSE06 single point (16 atoms, 3×3×3 k-mesh): 90 s on 16 vCPUs (AMD EPYC).", "Our DFT code, r²SCAN DFPT Γ-point phonons, permittivity and Born charges with their ground state (16 atoms, 4×4×4 k-mesh, 4×4×4 k-mesh for the density and further k-points of its own for the field's response): 2.1 min on 16 vCPUs (AMD EPYC).", "pydefect, finite-size charge corrections, 14 runs: 2 to 3 s each on 4 vCPUs (AMD EPYC), summing to 35 s.", "Its runs, timed or not, include those on the perfect crystal, and the semilocal search for the defect's structures."]}}